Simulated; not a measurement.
{"formula": "Cu2ZnSnSe4", "space_group": "I-4", "property": "core-level binding energy in X-ray photoemission", "of": {"line": "Cu 2p3/2"}, "method": {"name": "HSE06 without the valence electrons' spin–orbit coupling, with a core electron taken out of one atom in a supercell of 64 atoms, and the valence electrons relaxed (ΔSCF)", "program": "dft", "known_error": "In our tests without moments, this calculation in HSE06 put 15 measured lines of elements past Ti too low by 0.4 to 2.8 eV, so only differences between one element's crystals should be set against measurements."}, "notes": ["Counted from the valence band's top, an energy tells as much of that top as of the atom's charge, and a spectrum that is counted from the Fermi level would lie higher.", "The energies are the calculation's own, with no measured line to set their scale. In the supercell, the DFT code's search for a lower state of the electrons was off. Satellites, vibrations and surfaces are left out.", "The remaining notes are on the crystal's structure and ground state.", "r²SCAN puts Cu's and Ag's filled d levels too high, so such a compound's gap is typically 0.6 to 1.1 eV too narrow, and can close."], "caution": "Some of these results are doubtful; see the notes after them.", "values": {"binding_energy_from_the_valence_band_top_eV": null, "range_over_the_sites_eV": 0.01, "counted_from": "the valence band's top"}, "structure": {"cell": {"a": 5.699, "c": 11.383}, "sites": [["Cu", "2a", 0, 0, 0], ["Cu", "2c", 0, 0.5, 0.25], ["Zn", "2b", 0, 0, 0.5], ["Sn", "2d", 0, 0.5, 0.75], ["Se", "8g", 0.2332, 0.2591, 0.1201]], "relaxed_in": "r²SCAN", "starting_structure": "a calculated one from the Materials Project"}, "ground_state": {"method": "r²SCAN", "program": "dft", "energy_above_hull_meV_per_atom": 6, "magnetic_order": "none"}, "notes_on_the_results": {"notes": ["The hole leaves the supercell charged, and the permittivity with which that is corrected for couldn't be calculated. So the energies are too low, by up to about 1.5 eV in a supercell of the usual size, and aren't counted as this crystal's values. The range over the sites needs no such correction.", "These are the figures that aren't counted. Cu1 929.48 eV and Cu2 929.48 eV. Their mean over the atoms is 929.48 eV. The same calculation in plain r²SCAN gives a mean of 935.34 eV. Part of that difference is the core's own, and alike in all of the element's crystals."]}, "run_times": {"this_property": ["HSE06 single point (8 atoms, 72 k-points): 20 s on 16 vCPUs (AMD EPYC).", "HSE06 ΔSCF core-level binding energy from a ground state and a spin-polarised core-hole run, 2 runs (64 atoms, 9 k-points): 50 to 58 min each on 32 vCPUs (Intel Xeon).", "r²SCAN single point (8 atoms, 72 k-points): 8 s on 4 vCPUs (AMD EPYC).", "r²SCAN ΔSCF core-level binding energy from a ground state and a spin-polarised core-hole run, 2 runs (64 atoms, 9 k-points): 3.6 to 3.8 min each on 16 vCPUs (AMD EPYC).", "Together these used 60 vCPU-hours."]}}